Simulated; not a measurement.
{"formula": "TbH3", "space_group": "P-3c1", "property": "Seebeck coefficient against doping and temperature", "of": {"carriers": "holes"}, "method": {"name": "Boltzmann equation at a constant relaxation time, on HSE06's bands without spin–orbit coupling, as our own script fitted them to its levels and r²SCAN's", "program": "Our DFT code and BoltzTraP2 26.3.1", "known_error": "In our tests on five undoped semimetals at 300 K, it had the wrong sign in two, and missed the measured coefficients by 8 to 79 μV/K, while it gave another, Fe₂VAl, a false gap of about 1 eV. In later tests with our DFT code on ScAs and WSi₂, whose bands overlap by over 1 eV, it had the right signs, and missed their small coefficients by up to 7 μV/K. In our tests on 16 doped crystals with gaps under 1 eV in r²SCAN, it missed 66 measured coefficients by 20 μV/K in the median, and nine in ten by under 70. Those tests were with spin–orbit coupling."}, "notes": ["BoltzTraP2 interpolated the bands from 76 k-points that symmetry leaves distinct, and misses further points near the edges by about 4 meV.", "The undoped values hang on the gap, and the coefficient above all on the assumption that electrons and holes have the same relaxation time. At 300 K they hold only for a perfect crystal, since a real one's defects can outnumber so few carriers.", "Each mass is that of one parabolic band with as many holes and the same conductivity or Seebeck coefficient. Those are of the holes alone, and count the undoped crystal's own among them.", "The values without an axis are for grains of all orientations side by side.", "While one sign of carrier conducts, the coefficient depends on how the relaxation time changes with energy, and not on its length. The second set of values has scattering in proportion to the density of states, which in doped crystals missed measurements by more, nearly always falling short, and sometimes had the wrong sign.", "The highest power factor is sought among the dopings of 10¹⁷ to 10²¹ per cm³ that give the coefficient the carriers' own sign, and leave the Fermi level within 0.5 eV of the gap.", "Doping only moves the Fermi level in the static crystal's bands, which is crude at 10²¹ per cm³. Phonon drag and polarons are left out, and whether the crystal can be so doped or so heated isn't calculated.", "The remaining notes are on the crystal's structure and ground state.", "Tb is calculated as trivalent, with its 4f electrons held in the core, so their moment and levels are left out. Its PAW file is pslibrary's, regenerated with an added f projector that was set by agreement with VASP."], "caution": "Some of these results are doubtful; see the notes after them.", "structure": {"cell": {"a": 6.362, "c": 6.635}, "sites": [["Tb", "6f", 0.3372, 0, 0.25], ["H", "2a", 0, 0, 0.25], ["H", "4d", "1/3", "2/3", 0.1869], ["H", "12g", 0.0309, 0.352, 0.9087]], "relaxed_in": "r²SCAN", "starting_structure": "a calculated one from the Materials Project"}, "values": {"net_doping_per_cm3": [1e+18, 1e+19, 1e+20, 1e+21], "seebeck_coefficient_microvolt_per_K": {"300 K": [350, 166, 46, null], "600 K": [162, 238, 88, null], "900 K": [56, 195, 124, null]}, "seebeck_coefficient_with_scattering_by_density_of_states_microvolt_per_K": {"300 K": [303, 129, 28, null], "600 K": [186, 197, 57, null], "900 K": [93, 176, 84, null]}, "seebeck_coefficient_by_axis_microvolt_per_K": {"a": {"300 K": [350, 167, 47, null], "600 K": [148, 238, 89, null], "900 K": [42, 189, 125, null]}, "c": {"300 K": [350, 166, 45, null], "600 K": [188, 238, 87, null], "900 K": [82, 205, 121, null]}}, "conductivity_over_relaxation_time_1e18_per_ohm_m_s": {"300 K": [0.085, 0.85, 8.2, null], "600 K": [0.2, 0.86, 8.1, null], "900 K": [0.76, 1.1, 8.0, null]}, "conductivity_over_relaxation_time_by_axis_1e18_per_ohm_m_s": {"a": {"300 K": [0.081, 0.81, 7.9, null], "600 K": [0.2, 0.82, 7.8, null], "900 K": [0.76, 1.1, 7.7, null]}, "c": {"300 K": [0.093, 0.93, 8.9, null], "600 K": [0.21, 0.93, 8.7, null], "900 K": [0.78, 1.2, 8.6, null]}}, "undoped_seebeck_coefficient_microvolt_per_K": {"300 K": 60, "600 K": 37, "900 K": 29}, "undoped_seebeck_coefficient_with_scattering_by_density_of_states_microvolt_per_K": {"300 K": 154, "600 K": 95, "900 K": 74}, "undoped_seebeck_coefficient_by_axis_microvolt_per_K": {"a": {"300 K": 33, "600 K": 19, "900 K": 15}, "c": {"300 K": 113, "600 K": 72, "900 K": 57}}, "undoped_conductivity_over_relaxation_time_1e18_per_ohm_m_s": {"300 K": 0.005, "600 K": 0.18, "900 K": 0.75}, "undoped_conductivity_over_relaxation_time_by_axis_1e18_per_ohm_m_s": {"a": {"300 K": 0.0049, "600 K": 0.18, "900 K": 0.75}, "c": {"300 K": 0.0051, "600 K": 0.18, "900 K": 0.76}}, "undoped_carriers_of_each_sign_per_cm3": {"300 K": 3.2e+16, "600 K": 1.2e+18, "900 K": 5.1e+18}, "fermi_level_below_the_valence_band_top_eV": {"300 K": [-0.04, 0.04, 0.23, null], "600 K": [-0.1, 0.0, 0.22, null], "900 K": [-0.11, -0.05, 0.2, null]}, "conductivity_mass_in_electron_masses": {"300 K": [0.33, 0.33, 0.34, null], "600 K": [0.34, 0.34, 0.35, null], "900 K": [0.34, 0.34, 0.35, null]}, "seebeck_mass_in_electron_masses": {"300 K": [0.33, 0.33, 0.33, null], "600 K": [0.33, 0.33, 0.34, null], "900 K": [0.33, 0.33, 0.34, null]}, "highest_power_factor_over_relaxation_time_1e10_W_per_m_K2_s": {"300 K": 2.4, "600 K": 6.8, "900 K": 12}, "doping_at_that_power_factor_per_cm3": {"300 K": 2e+19, "600 K": 5e+19, "900 K": 1e+20}, "seebeck_coefficient_at_that_power_factor_microvolt_per_K": {"300 K": 130, "600 K": 130, "900 K": 126}, "gap_of_these_bands_eV": 0.27}, "ground_state": {"method": "r²SCAN", "program": "our DFT code", "energy_above_hull_meV_per_atom": 0, "magnetic_order_without_4f_moments": "none"}, "notes_on_the_results": {"notes": ["The bands are r²SCAN's, corrected by a fit to HSE06's own levels at 65 k-points. Near the edges the fit misses a point that is left out of it by about 24 meV, on average.", "The bands have a gap of 0.27 eV, against next to no gap or overlap in r²SCAN. The 4f electrons of Tb are held in the core. That leaves out their moments, which would scatter the carriers, and their levels, which may lie in the gap and trap them.", "Within 0.3 eV of their top, the valence bands have maxima at Γ (one valley).", "These bands leave out spin–orbit coupling, which our DFT code can't give with the PAW files that we made to hold 4f in the core. It would change the coefficient wherever it splits or moves a band's edge. In VASP's r²SCAN, the bands have next to no gap or overlap with it, and a gap or overlap of under 0.05 eV without.", "If the real crystal has a gap, even HSE06 may leave it too narrow or closed, since the structure was relaxed without one, which can move the bonds that set it.", "The undoped crystal's own electrons and holes change the coefficient by 10 μV/K or more up to 10¹⁸ per cm³ at 600 K and up to 10¹⁹ at 900 K, and the second set's often at heavier doping and lower temperature too. Those values hang on the gap, and on giving electrons and holes the same relaxation time.", "A null Seebeck coefficient at one doping is where the Fermi level would lie over 0.5 eV beyond the gap, which wasn't calculated.", "The remaining notes are on the crystal's structure and ground state.", "The ground state's bands, in r²SCAN, touch or overlap only slightly, and that functional can close a real gap."]}, "run_times": {"this_property": ["Our DFT code, r²SCAN single point with band energies, 4 runs (24 atoms, 336 k-points): from 5 s (bands at 27 k-points) to 7 s (bands at 46 k-points) on 16 vCPUs, summing to 24 s.", "Gaussian-process model of a hybrid's correction to the bands, 4 runs: 1 s each on 4 vCPUs, summing to 4 s.", "Our DFT code, HSE06 single point with band energies, 3 runs (24 atoms, 48 k-points, light settings): from 95 s (bands at 5 k-points) to 7.7 min (bands at 28 k-points) on 16 vCPUs, summing to 14 min.", "BoltzTraP2, band interpolation and Boltzmann transport (24 atoms, 3 bands, 76 irreducible k-points): 2 s on 4 vCPUs (Intel Xeon).", "BoltzTraP2, band interpolation and search for valleys (24 atoms, 3 bands, 76 irreducible k-points): 2 s on 4 vCPUs (Intel Xeon).", "Together these used 3.9 vCPU-hours."]}}